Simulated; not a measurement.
{"formula": "BaCuTeF", "space_group": "P4/nmm", "property": "orbital make-up of the electronic states", "method": {"name": "r²SCAN, with Löwdin's projections of the states", "program": "our DFT code", "known_error": "In our tests on 61 crystals, our DFT code and VASP agreed within 0.05 eV on a centre and 1 point on a share nine times in ten, but another choice of orbitals often changes a share by 10 to 60% of itself, and typically moves a centre by 0.1 eV, or by 0.3 for an early metal's d and 0.7 for a metal's p."}, "notes": ["Our DFT code projects the states on free atoms' orbitals, made orthogonal by Löwdin's method, and our own script averages over energy, so counts and shares are approximate.", "A shell's centre is the mean energy of the middle 80% of its filled states, over all its element's atoms, and its marks are the means around their 10% and 90% points. Its count includes its share of the bonds, so a formally empty shell has one too.", "What a shell has below the lowest energy that is counted, as in the 2s bands of N, O and F, is left out, so its count can be short.", "Energies are from the valence-band top, and states are counted down to −12 eV, or −17 for Ba 5p and Te 5s. A shell may have gaps between its marks, so its centre is a mean and needn't be a level. Weight in a distant band can pull a mark far out, and the centre too.", "The shares of the highest filled and the lowest empty state are means over any states that are degenerate with them. Those within 0.3 eV can differ, since a flatter band nearby can outweigh that state.", "The empty d shell of Ba is projected on for the shares, and not for the counts.", "The d shell of Ba is wide enough to take in part of the neighbours' states, so its weight in the filled states can be too high.", "These states are calculated without spin–orbit coupling, which would split Ba 5p and Te 5p.", "The remaining notes are on the crystal's structure and ground state.", "r²SCAN puts Cu's and Ag's filled d levels too high, so such a compound's gap is typically 0.6 to 1.1 eV too narrow, and can close.", "With spin–orbit coupling a gap in r²SCAN is usually too narrow, so it needn't be nearer the real one than the gap without."], "caution": "Some of these results are doubtful; see the notes after them.", "structure": {"origin_choice": 2, "cell": {"a": 4.42, "c": 9.425}, "sites": [["Ba", "2c", 0.25, 0.25, 0.3433], ["Cu", "2a", 0.75, 0.25, 0], ["Te", "2c", 0.25, 0.25, 0.84], ["F", "2b", 0.75, 0.25, 0.5]], "relaxed_in": "r²SCAN", "starting_structure": "a calculated one from the Materials Project"}, "values": {"filled_shells": {"Ba 5p": {"electrons_per_atom": 6.0, "centre_eV": -13.49, "lower_mark_eV": -13.8, "upper_mark_eV": -12.5}, "Cu 3d": {"electrons_per_atom": 9.9, "centre_eV": -2.22, "lower_mark_eV": -3.5, "upper_mark_eV": -1.1}, "Te 5s": {"electrons_per_atom": 1.8, "centre_eV": -11.46, "lower_mark_eV": -12.4, "upper_mark_eV": -9.4}, "Te 5p": {"electrons_per_atom": 5.1, "centre_eV": -3.06, "lower_mark_eV": -4.9, "upper_mark_eV": -0.7}, "F 2p": {"electrons_per_atom": 5.7, "centre_eV": -5.91, "lower_mark_eV": -6.2, "upper_mark_eV": -5.6}}, "shares_within_0.3_eV_of_the_valence_band_top_percent": {"Te 5p": 54, "Cu 3d": 37, "Ba 5d": 5, "the rest": 2}, "shares_within_0.3_eV_of_the_conduction_band_bottom_percent": {"Ba 5d": 31, "Cu 3d": 5, "Te 5p": 2, "F 2p": 1, "the rest": 61}, "shares_of_the_highest_filled_state_percent": {"Te 5p": 58, "Cu 3d": 36, "Ba 5d": 4, "the rest": 1}, "shares_of_the_lowest_empty_state_percent": {"Ba 5d": 33, "Cu 3d": 6, "the rest": 61}}, "ground_state": {"method": "r²SCAN", "program": "our DFT code", "energy_above_hull_meV_per_atom": 0, "magnetic_order": "none"}, "notes_on_the_results": {"notes": ["The highest energy at which Ba 5p holds most of the states is −13.26 eV, and the next band begins 1.20 eV above that.", "The rest of the states lies in shells that aren't named, such as most elements' outer s, or in no orbital, as between the atoms. At the conduction-band bottom it is so large that the named shells are a poor description. Most metals' empty p shells aren't projected on, so their neighbours' counts and shares take in part of that weight."]}, "run_times": {"this_property": ["Our DFT code, r²SCAN single point with density of states, 2 runs (8 atoms, 108 k-points, 1,014-point k-mesh for the density of states): 6 s each on 16 vCPUs (AMD EPYC).", "Of these, the runs added for the analysis of the shells used 96 vCPU-seconds.", "Of these, the runs added for the analysis of the band edges used 96 vCPU-seconds."]}}